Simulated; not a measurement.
{"material": "amorphous Al₅₈Ge₃₅B₇ oxide", "family": "silicate glasses and oxynitrides", "design": {"base": "Al", "second": "Ge", "second_percent": 35, "third": "B", "third_percent": 7, "fourth": null, "fourth_percent": 0, "nitrogen": 0}, "nominal_atomic_percent": {"Al": 21.68, "B": 2.62, "Ge": 13.08, "O": 62.62}, "method": "One cell of this glass, which learned potentials quenched from the melt and DFT then relaxed. One cell's values scatter about the glass's. Springs kept the hot anions from pairing. So fast a quench leaves more disorder than a real glass has, and the composition may really crystallise or unmix. VASP then calculated the cells in r²SCAN+rVV10 at one k-point, without spin. A cell counts as relaxed if no force is over 0.15 eV/Å. A learned potential proposes how the ions follow a strain or a field, and directions in which it slides are pinned. That can leave one cell's modulus a fifth too high. The moduli are Voigt's averages, an upper bound. Neighbours are counted within 1.32 times the cation's usual distance to its three nearest anions, and their means are over the cations. The mean bond length averages each kind of bond's median. The formation energy is from the elements' crystals and molecules, whose runs had their own cutoff and k-meshes, with no correction. The electrons' responses are plain r²SCAN's. The spectrum is of independent electrons on a finer mesh, with the empty bands raised by HSE06's shift. Tauc's line is fitted where α is 30,000 to 200,000 per cm, and no gap is given where it ends well below the cells' lowest transitions. The index is at 633 nm, from ε∞ in a finite field, with that spectrum's dispersion.", "check_against_measurements": {"summary": "Against measurements on dense films and bulk glasses of oxides and oxynitrides, this method's mean error, and its root-mean-square error in a change, were: density 1% low and 5% (45 cases); Young's modulus 18% low and 21% (29 cases); index 1% high and 3% (34 cases); dielectric constant κ 3% low and 37% (76 cases); Tauc gap 13% low and 23% (31 cases, and 1 with no value). Over amorphous materials of all sorts, they were 1% high and 2% for 50 bond lengths, and 1% high and 13% for 53 coordination numbers. No formation energy or thermal conductivity was compared.", "properties": {"density": {"bar": "met", "least_change_taken_as_resolved": "12%"}, "Young's modulus": {"bar": "missed, with an error in a change of 21% (23% among films), against a bar of 11% and 64% for predicting no change", "least_change_taken_as_resolved": "26%"}, "refractive index": {"bar": "missed, with an error in a change of 4.1% among films, against a bar of 3.5% and 19% for predicting no change", "least_change_taken_as_resolved": "7%"}, "dielectric constant κ": {"bar": "missed, with an error in a change of 37% (45% among films), against a bar of 15% and 90% for predicting no change", "least_change_taken_as_resolved": "45%"}, "Tauc gap": {"bar": "missed, with an error in a change of 23%, against a bar of 9% and 39% for predicting no change", "least_change_taken_as_resolved": "26%"}, "mean bond length": {"bar": "missed, with an error in a change of 2.7% among films, against a bar of 2% and 22% for predicting no change", "least_change_taken_as_resolved": "4%"}, "mean coordination number": {"bar": "missed, with an error in a change of 13% (15% among films), against a bar of 10% and 69% for predicting no change", "least_change_taken_as_resolved": "17%"}}}, "atoms_in_the_cell": {"Al": 21, "B": 3, "Ge": 13, "O": 62}, "density_g_per_cm3": 3.755, "youngs_modulus_gpa": 118.58, "mean_coordination": 4.595, "mean_bond_length_angstrom": 1.787, "formation_energy_ev_per_atom": -2.574, "static_dielectric_constant": 9.102, "refractive_index": 1.72, "tauc_gap_ev": 4.59, "bulk_modulus_gpa": 92.726, "shear_modulus_gpa": 46.073, "electronic_dielectric_constant": 2.906, "hse06_gap_between_levels_at_gamma_ev": 4.755, "failures": [], "structure_from_the_learned_potential": {"cubic_cell_side_angstrom": 10.407, "positions_angstrom": {"Al": [[9.822, 4.889, 0.463], [4.863, 5.079, 9.865], [1.96, 5.384, 2.538], [6.732, 9.685, 4.673], [5.989, 10.28, 9.848], [6.99, 2.791, 8.746], [3.688, 3.818, 7.429], [8.763, 9.063, 9.205], [9.767, 6.476, 8.577], [1.672, 2.167, 7.094], [4.78, 7.726, 0.847], [4.039, 1.914, 9.869], [5.256, 5.482, 3.43], [8.542, 1.134, 0.463], [2.059, 8.746, 2.579], [1.665, 7.492, 0.223], [9.356, 4.163, 7.292], [9.885, 1.16, 8.403], [3.218, 6.952, 8.287], [7.425, 5.848, 9.813], [1.202, 5.096, 6.047]], "B": [[9.951, 9.148, 7.115], [0.932, 8.881, 4.854], [0.542, 10.38, 0.598]], "Ge": [[3.332, 7.306, 5.544], [6.541, 3.409, 5.794], [4.461, 10.249, 2.226], [9.257, 9.598, 2.887], [9.914, 4.707, 3.799], [2.274, 1.582, 3.985], [7.608, 6.428, 5.428], [5.121, 9.433, 7.161], [0.856, 2.503, 1.535], [2.566, 10.031, 8.499], [7.914, 6.733, 2.355], [4.01, 3.307, 2.023], [7.188, 2.776, 2.931]], "O": [[8.605, 3.72, 3.144], [0.178, 9.051, 5.914], [0.746, 2.182, 3.261], [4.273, 3.607, 0.215], [3.585, 2.703, 3.688], [3.603, 0.167, 9.77], [9.946, 4.222, 5.486], [8.76, 6.267, 3.933], [3.07, 2.501, 8.43], [1.391, 1.119, 0.616], [1.206, 9.151, 0.926], [2.717, 0.101, 3.022], [8.324, 10.188, 4.148], [6.799, 2.219, 4.564], [5.454, 9.429, 0.879], [9.087, 10.146, 7.528], [3.558, 10.201, 7.056], [7.699, 10.082, 10.184], [0.414, 6.331, 10.111], [7.723, 3.257, 7.104], [8.266, 7.358, 9.362], [10.385, 2.652, 7.576], [6.919, 7.943, 5.111], [1.836, 1.232, 5.579], [2.124, 8.336, 8.776], [9.887, 3.057, 0.644], [0.457, 9.091, 3.558], [5.521, 10.186, 3.56], [1.22, 0.617, 8.012], [10.084, 10.319, 9.838], [5.136, 3.237, 6.72], [5.788, 3.851, 2.606], [2.285, 6.494, 6.664], [6.236, 10.283, 6.219], [2.242, 8.429, 4.677], [2.155, 3.692, 1.566], [9.771, 0.338, 1.666], [8.228, 5.612, 1.056], [7.349, 1.689, 1.627], [1.286, 5.391, 4.247], [8.665, 8.244, 1.953], [4.289, 6.415, 4.537], [3.79, 5.14, 2.434], [3.775, 8.509, 2.162], [6.206, 6.766, 2.616], [0.148, 5.055, 2.15], [3.412, 6.965, 10.225], [1.774, 7.05, 1.993], [4.346, 1.511, 1.389], [6.505, 5.038, 4.932], [5.81, 6.485, 0.029], [10.061, 8.179, 8.044], [8.285, 5.947, 6.906], [3.946, 5.304, 8.354], [0.271, 5.398, 7.509], [8.449, 1.927, 9.255], [5.757, 1.588, 9.287], [5.767, 9.018, 8.684], [6.435, 4.385, 9.309], [4.369, 7.76, 6.942], [8.944, 4.883, 9.188], [2.284, 3.764, 6.405]]}}, "structure_relaxed_by_dft": {"cubic_cell_side_angstrom": 10.388, "positions_angstrom": {"Al": [[9.8, 4.872, 0.459], [4.85, 5.079, 9.851], [1.953, 5.376, 2.526], [6.725, 9.695, 4.671], [5.994, 10.263, 9.844], [6.963, 2.786, 8.713], [3.681, 3.804, 7.422], [8.745, 9.05, 9.193], [9.751, 6.465, 8.562], [1.672, 2.159, 7.087], [4.779, 7.708, 0.856], [4.024, 1.9, 9.858], [5.242, 5.477, 3.412], [8.534, 1.171, 0.459], [2.052, 8.729, 2.574], [1.664, 7.478, 0.218], [9.342, 4.159, 7.289], [9.857, 1.158, 8.374], [3.21, 6.933, 8.27], [7.41, 5.832, 9.8], [1.203, 5.087, 6.038]], "B": [[9.925, 9.131, 7.09], [0.93, 8.871, 4.835], [0.555, 10.365, 0.578]], "Ge": [[3.332, 7.301, 5.535], [6.531, 3.4, 5.783], [4.45, 10.231, 2.223], [9.235, 9.602, 2.871], [9.907, 4.677, 3.796], [2.274, 1.582, 3.987], [7.591, 6.421, 5.429], [5.135, 9.414, 7.152], [0.844, 2.49, 1.542], [2.561, 10.005, 8.473], [7.904, 6.72, 2.356], [3.999, 3.305, 2.011], [7.165, 2.763, 2.928]], "O": [[8.579, 3.705, 3.158], [0.177, 9.038, 5.896], [0.733, 2.189, 3.276], [4.259, 3.599, 0.2], [3.58, 2.712, 3.686], [3.607, 0.148, 9.744], [9.939, 4.21, 5.491], [8.749, 6.254, 3.935], [3.059, 2.481, 8.413], [1.406, 1.127, 0.599], [1.211, 9.138, 0.918], [2.704, 0.102, 3.017], [8.307, 10.21, 4.132], [6.76, 2.195, 4.558], [5.46, 9.409, 0.887], [9.058, 10.13, 7.511], [3.556, 10.16, 7.026], [7.702, 10.078, 10.181], [0.414, 6.312, 10.095], [7.724, 3.246, 7.085], [8.256, 7.343, 9.356], [10.377, 2.656, 7.58], [6.928, 7.956, 5.122], [1.831, 1.217, 5.58], [2.116, 8.311, 8.762], [9.84, 3.03, 0.648], [0.45, 9.078, 3.539], [5.497, 10.178, 3.574], [1.212, 0.604, 7.984], [10.078, 10.303, 9.805], [5.151, 3.223, 6.759], [5.773, 3.851, 2.599], [2.28, 6.485, 6.649], [6.238, 10.3, 6.219], [2.242, 8.421, 4.657], [2.143, 3.683, 1.561], [9.762, 0.362, 1.653], [8.211, 5.59, 1.058], [7.322, 1.676, 1.622], [1.289, 5.378, 4.238], [8.655, 8.234, 1.942], [4.274, 6.387, 4.533], [3.776, 5.143, 2.414], [3.764, 8.487, 2.157], [6.193, 6.767, 2.62], [0.144, 5.033, 2.139], [3.414, 6.946, 10.204], [1.763, 7.04, 1.985], [4.323, 1.509, 1.381], [6.485, 5.032, 4.925], [5.807, 6.472, 0.038], [10.032, 8.163, 8.022], [8.267, 5.931, 6.909], [3.934, 5.29, 8.337], [0.279, 5.394, 7.501], [8.427, 1.931, 9.221], [5.745, 1.58, 9.275], [5.793, 9.001, 8.672], [6.421, 4.379, 9.286], [4.38, 7.736, 6.936], [8.93, 4.868, 9.171], [2.285, 3.752, 6.391]]}}, "run_times": ["melt and quench on the learned potential PET-MAD-S 1.6 (with VASP's single points, to correct its pressure), 6 runs (99 atoms): 6,794 to 10,158 s each on 4 vCPUs (AMD EPYC).", "r²SCAN+rVV10 relaxation in VASP, 6 runs (99 atoms): 348 to 4,603 s each on 16 vCPUs (AMD EPYC, Intel Xeon).", "r²SCAN response to a field in VASP, 4 runs (99 atoms): 641 to 2,269 s each on 16 vCPUs (AMD EPYC, Intel Xeon).", "r²SCAN+rVV10 force constants in VASP, 4 runs (99 atoms): 620 to 1,228 s each on 16 vCPUs (AMD EPYC, Intel Xeon).", "r²SCAN+rVV10 elastic constants in VASP, 5 runs (99 atoms): 1,313 to 2,722 s each on 16 vCPUs (AMD EPYC, Intel Xeon).", "HSE06 levels in VASP, 4 runs (99 atoms): 119 to 691 s each on 16 vCPUs (AMD EPYC, Intel Xeon).", "r²SCAN optical spectrum in VASP, 4 runs (99 atoms): 605 to 899 s each on 16 vCPUs (AMD EPYC, Intel Xeon).", "r²SCAN+rVV10 elastic constants in VASP, with no result: 1,123 s on 16 vCPUs (AMD EPYC)."]}